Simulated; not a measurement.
{"formula": "Ca2CuZn2P3", "space_group": "P6_3/mmc", "property": "vacancy", "of": {"defect": "Cu vacancy", "charge": 0}, "method": {"name": "r²SCAN supercell, relaxed in a fixed cell", "program": "dft", "known_error": "In 25 pure metals the vacancy's energy was 0.3 eV from the measured one on average and up to 1.1 eV off, and five vacancies other than O's in compounds with a gap were 0.2 to 1.1 eV too low; no alloy or metallic compound was checked, and of magnetic compounds only two oxides, whose O vacancies were 0.3 and 0.9 eV too high."}, "notes": ["It is in a supercell of 112 atoms that repeats every 10.6 Å.", "In the compound the chemical potential of Cu is at most its element's, and wherever it is lower, the vacancy costs less by as much.", "This functional tends to spread holes that may really be localised, with a distortion and a deep level, and no starting structure was made to localise a single one.", "Only the neutral defect was calculated, though in a crystal with a gap a charged one may cost less."], "caution": "Some of these results are doubtful; see the notes after them.", "values": {"formation_energy_with_its_atom_put_in_its_element_eV": 0.3, "the_same_with_no_atom_moved_eV": 0.51, "element_as": "fcc Cu (space group Fm-3m)", "change_of_net_moment_muB": null}, "structure": {"cell": {"a": 4.015, "c": 21.465}, "sites": [["Ca", "4e", 0, 0, 0.1586], ["Cu", "2c", "1/3", "2/3", 0.25], ["Zn", "4f", "1/3", "2/3", 0.5424], ["P", "2d", "1/3", "2/3", 0.75], ["P", "4f", "1/3", "2/3", 0.0749]], "relaxed_in": "r²SCAN", "starting_structure": "a measured one from the Crystallography Open Database"}, "ground_state": {"method": "r²SCAN", "program": "dft", "energy_above_hull_meV_per_atom": 0, "magnetic_order": "none"}, "notes_on_the_results": {"notes": ["Relaxing moves the nearest atoms: 3 P by 0.07 Å outwards.", "It has no moment in this cell, where both spins share an odd number of electrons equally, though a lone vacancy would have at least one unpaired. The crystal's gap in r²SCAN is 0.43 eV, and the vacancy leaves 1.0 holes in the valence band or near it. Electrons or holes crowd the band of so small a cell, and an estimate of that, 0.17 eV, has been taken off the energy. Even so, the vacancy's energy can lie 0.5 eV from a lone one's.", "A learned potential (PET-OMat) gave DFT its first guess, and found no other low minimum by pushing the atoms around this vacancy.", "The remaining notes are on the crystal's structure and ground state.", "In r²SCAN, a gap as narrow as this crystal's is often half the real one, or less."]}, "run_times": {"this_property": ["The learned potential PET-OMat, relaxations of a supercell with a vacancy (111 atoms, 1 defect position): 59 s on 16 vCPUs (Intel Xeon).", "r²SCAN relaxation in a fixed cell, 2 runs (9 k-points, 4 steps): 94 s (111 atoms) and 1.7 min (112 atoms) on 16 vCPUs (AMD EPYC).", "r²SCAN single point, 5 runs: from 21 s (16 atoms, 168 k-points) to 3.4 min (111 atoms, 24 k-points) on 16 vCPUs (AMD EPYC), summing to 9.6 min.", "r²SCAN single point (16 atoms, 63 k-points): 20 s on 4 vCPUs (AMD EPYC).", "Together these used 3.7 vCPU-hours.", "Its runs, timed or not, include those on the perfect crystal, but not any shared ones behind its element's energy."]}}